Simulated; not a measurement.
{"molecule": "W(NtBu)(NMe2)", "what": "How (tert-butylimido)(dimethylamido)tungsten ionises, takes up an electron and breaks into ions, in the gas", "formula": "C6H15N2W", "ligands": {"NtBu": "tert-butylimido", "NMe2": "dimethylamido"}, "about": "Each species is calculated as one molecule in vacuum, in its lowest form found. Molecules are chosen to fill series, and some have never been made.", "series": ["The ions of M(NtBu)(NMe2), in the gas", "The ions of W(NtBu)ₙ(NMe2), in the gas", "The ions of W(NtBu)(NMe2)ₙ, in the gas", "Ions by the loss of NtBu from M(NtBu)(NMe2), in the gas", "Ions by the loss of NtBu from W(NtBu)(NMe2)ₙ, in the gas", "Ions by the loss of NMe2 from M(NtBu)(NMe2), in the gas", "Ions by the loss of NMe2 from W(NtBu)ₙ(NMe2), in the gas"], "method": {"program": "PySCF 2.15.1, with density fitting. Our own code converges most of its orbitals, by direct minimisation, moves the atoms, and does some of its sums in a faster order.", "structures": "Relaxed in ωB97X-D3(BJ) and def2-TZVP (def2-SVP on C and H past 12 atoms), with core potentials beyond Kr, and with diffuse s and p functions for an anion. Differences of its forces gave the harmonic vibrations. Hirshfeld's charges and spins rest on spherical, spin-restricted Hartree–Fock atoms in their ground configurations, with fractional fillings.", "search": "A neutral's shapes, conformers and spins were searched with the learned potential OrbMol-v2, and then with DFT. Each ion was relaxed in its likely spins, first in def2-SVP, from the neutral's structure, from forms that the potential proposed and, with up to 8 atoms, from stretched and bent ones. NMe2⁺ also started with a hydrogen moved on to the radical's N, O or S. An ion is given in the lowest form that any start reached, even if its bonds changed. Other isomers weren't searched for, and may lie lower.", "energies": "Differences of single points on those structures, with all electrons and scalar relativity (X2C), in x2c-TZVPPall with diffuse s, p and d functions (on H, x2c-TZVPall with a diffuse s). Each electronic state is the lowest found in ωB97X-D3(BJ), and the other methods start from it. Open shells are unrestricted, and so is a singlet where that was found to lower it. The main method is ωB97M-V, whose VV10 term is added after convergence, and B2GP-PLYP is a double hybrid. Each species has the spin that is lowest in ωB97M-V, unless all three other functionals put another lower. PBE0, and r²SCAN more so, tend to spread a hole or an extra electron too widely, which makes such ions too stable. An anion counts only if it holds its electron, in ωB97M-V and at its own structure, since the energy of one that doesn't depends on the basis.", "shared_terms": "Every method's value includes the same spin–orbit shift, from two-component X2C with Boettger's screening, in a split-valence basis, with 30% exact and 70% non-collinear Slater exchange, whose spin part is scaled where a transition metal's spin would otherwise change. In tests that scaling itself lowered a state by up to 0.14 eV (2% of an ionisation energy), and which states had it isn't recorded. The shift can also miss much of a degenerate level's lowering, which matters most in small radicals of heavy metals. Adiabatic values and thresholds are for 0 K, with the same unscaled zero-point energies. Vertical ones have none. An affinity is positive where the anion lies below the neutral.", "neutrals_whose_search_was_refined_in_PBE0-D3(BJ)_in_dft": ["NMe2"]}, "checks_against_measurements": ["On 24 measured vertical ionisation energies of transition metals' compounds (d⁰ and d¹⁰ halides and oxides, metallocenes and two carbonyls), ωB97M-V is off by a mean of 0.22 eV (2.3%), which passes the limit of 5% that was set beforehand, as do its trends. It had no case like this one, so this counts as unchecked.", "On 23 measured adiabatic ionisation energies of transition metals' compounds (small oxides, carbonyls, Cp compounds and three monofluorides), ωB97M-V is off by a mean of 0.22 eV (2.9%), which passes the limit of 5% that was set beforehand, as do its trends. It had no case like this one, so this counts as unchecked.", "On 36 measured adiabatic electron affinities of transition metals' compounds (mostly oxides and carbonyls, with only two halides), ωB97M-V is off by a mean of 0.20 eV (9.8%), which passes the limit of 12% that was set beforehand, as do its trends. It had no case like this one, so this counts as unchecked.", "On 14 measured vertical detachment energies (two thirds of them of metal halides' closed-shell anions), ωB97M-V is off by a mean of 0.13 eV (2.7%), but that is too few to judge. It gave no value for 1 more. Its mean signed error is -2.0%, and its largest is 0.22 eV. Its differences between related molecules are 17% off, and 5 of the 5 that are clearly not zero have the right sign. The other methods' mean errors are PBE0-D3(BJ) 11.1% on 14, r²SCAN-D4 15.0% on 14, B2GP-PLYP-D3(BJ) 5.4% on 14, CCSD(T) 1.2% on 14.", "On 16 measured thresholds of dissociative ionisation (of halomethanes, three hydrides and three carbonyls), ωB97M-V is off by a mean of 0.25 eV (2.1%), which passes the limit of 3% that was set beforehand, as do its trends. It had no case like this one, so this counts as unchecked.", "Vertical affinities and the other thresholds have no check of their own."], "check_of_the_search": "120 of these molecules, of up to 25 atoms, were drawn at random and calculated again from other starts, with twice the search. Of 63 main-group ones, 59 kept their ionisation energies and adiabatic affinity within 0.05 eV (about 0.5% of an ionisation energy), and in 1 a value changed by over 0.2 eV or only one search found the ion. Of 57 with a transition metal, 54 kept their ionisation energies and adiabatic affinity within 0.05 eV (about 0.5% of an ionisation energy), and in none a value changed by over 0.2 eV or only one search found the ion.", "check_in_a_second_code": "Psi4 1.11 repeated ωB97M-V's single points for 56 small molecules drawn at random, from its own first guess and with no search for the electronic state. Of 99 adiabatic ionisation energies and affinities, 88 agree within 0.02 eV (about 0.2% of an ionisation energy, or 1% of an affinity), and 9 differ by over 0.1 eV. In 8 of those Psi4's total energies are the higher, as they would be if it stopped in a higher state. The median difference is 0.3 meV. ", "doubts": ["Some of these results are doubtful; see the notes after them."], "ionisation": {"vertical_ionisation_energy": {"eV": {"ωB97M-V": 7.0, "PBE0-D3(BJ)": 6.84, "r²SCAN-D4": 6.71, "B2GP-PLYP-D3(BJ)": 7.18}, "agreement": "They agree on its sign, and span 0.47 eV (7% of ωB97M-V's).", "of_which_eV": {"spin–orbit": 0.01}}, "adiabatic_ionisation_energy": {"eV": {"ωB97M-V": 6.14, "PBE0-D3(BJ)": 6.16, "r²SCAN-D4": 6.06, "B2GP-PLYP-D3(BJ)": 5.84}, "agreement": "They agree on its sign, and span 0.32 eV (5% of ωB97M-V's).", "of_which_eV": {"zero-point": 0.05, "spin–orbit": -0.04}}, "the_ion's_relaxation_from_the_neutral's_structure_in_ωB97M-V_eV": -0.87, "the_orbital_that_is_emptied_in_ωB97M-V": {"percent_on": {"W 5d": 63, "N 2p": 27, "H 1s": 4, "beyond the free atoms' filled and partly filled shells": 5}, "rms_radius_Å": 1.8, "without_that_electron_it_is_a": "triplet"}}, "attachment": {"vertical_electron_affinity": {"eV": {"ωB97M-V": 1.1, "PBE0-D3(BJ)": 0.81, "r²SCAN-D4": 0.72, "B2GP-PLYP-D3(BJ)": 0.99}, "agreement": "They agree on its sign, and span 0.38 eV (35% of ωB97M-V's).", "of_which_eV": {"spin–orbit": 0.04}}, "adiabatic_electron_affinity": {"eV": {"ωB97M-V": 1.2, "PBE0-D3(BJ)": 0.89, "r²SCAN-D4": 0.79, "B2GP-PLYP-D3(BJ)": 1.1}, "agreement": "They agree on its sign, and span 0.41 eV (34% of ωB97M-V's).", "of_which_eV": {"zero-point": 0.05, "spin–orbit": 0.02}}, "anion's_vertical_detachment_energy": {"eV": {"ωB97M-V": 1.28, "PBE0-D3(BJ)": 0.94, "r²SCAN-D4": 0.83, "B2GP-PLYP-D3(BJ)": 1.16}, "agreement": "They agree on its sign, and span 0.45 eV (35% of ωB97M-V's).", "of_which_eV": {"spin–orbit": 0.04}}, "the_ion's_relaxation_from_the_neutral's_structure_in_ωB97M-V_eV": -0.07, "the_extra_electron's_orbital_in_the_relaxed_anion_in_ωB97M-V": {"percent_on": {"W 6s": 59, "W 5d": 32, "beyond the free atoms' filled and partly filled shells": 5}, "rms_radius_Å": 2.1, "without_that_electron_it_is_a": "quartet"}}, "breaking": {"a_threshold_is": "The least energy that an electron has to bring, for two parts at rest in their lowest forms. An ion can appear later than that, since no barrier or rate of breaking is calculated, and attachment happens only at the molecule's resonances, which aren't calculated either. A negative threshold means that the step gives out energy. To break a bond into neutrals or an ion pair, an electron usually has to excite the molecule first, which can take several eV more than the energy given. Only the breaks that are listed were calculated, and another, such as one within a ligand or the loss of H2 or HX, may need less.", "breaks": [{"parts": [{"species": "W(NMe2)", "name": "(dimethylamido)tungsten", "spins": {"W(NMe2)": "quartet", "W(NMe2)⁺": "quintet", "W(NMe2)⁻": "quintet"}, "in_ωB97M-V_eV": {"adiabatic ionisation energy": 6.56, "adiabatic electron affinity": 0.42}}, {"species": "NtBu", "name": "tert-butylnitrene", "spins": {"NtBu": "triplet", "NtBu⁺": "doublet", "NtBu⁻": "doublet"}, "in_ωB97M-V_eV": {"adiabatic ionisation energy, to NtBu⁺ (rearranged)": 6.0, "adiabatic electron affinity": 0.28}, "notes": ["NtBu⁺ has 1 stretched or broken C–C bond (2.60 Å) and 1 new C–N contact at a bonding distance (1.42 Å)."]}], "thresholds": [{"bond dissociation energy at 0 K": "W(NtBu)(NMe2) → W(NMe2) + NtBu", "eV": {"ωB97M-V": 5.11, "PBE0-D3(BJ)": 5.4, "r²SCAN-D4": 5.54, "B2GP-PLYP-D3(BJ)": 5.57}, "agreement": "They agree on its sign, and span 0.46 eV (9% of ωB97M-V's).", "of_which_eV": {"zero-point": -0.08, "spin–orbit": -0.13}}, {"dissociative ionisation": "e⁻ + W(NtBu)(NMe2) → W(NMe2)⁺ + NtBu + 2 e⁻", "eV": {"ωB97M-V": 11.67, "PBE0-D3(BJ)": 11.53, "r²SCAN-D4": 11.55, "B2GP-PLYP-D3(BJ)": 11.97}, "agreement": "They agree on its sign, and span 0.44 eV (4% of ωB97M-V's).", "of_which_eV": {"zero-point": -0.08, "spin–orbit": 0.05}, "dissociation_energy_of_W(NtBu)(NMe2)⁺_into_these_in_ωB97M-V_eV": 5.53}, {"dissociative ionisation": "e⁻ + W(NtBu)(NMe2) → W(NMe2) + NtBu⁺ (rearranged) + 2 e⁻", "eV": {"ωB97M-V": 11.12, "PBE0-D3(BJ)": 11.32, "r²SCAN-D4": 11.44, "B2GP-PLYP-D3(BJ)": 11.57}, "agreement": "They agree on its sign, and span 0.45 eV (4% of ωB97M-V's).", "of_which_eV": {"zero-point": -0.08, "spin–orbit": -0.13}, "dissociation_energy_of_W(NtBu)(NMe2)⁺_into_these_in_ωB97M-V_eV": 4.98}, {"dissociative attachment": "e⁻ + W(NtBu)(NMe2) → W(NMe2)⁻ + NtBu", "eV": {"ωB97M-V": 4.7, "PBE0-D3(BJ)": 4.94, "r²SCAN-D4": 5.02, "B2GP-PLYP-D3(BJ)": 5.29}, "agreement": "They agree on its sign, and span 0.59 eV (13% of ωB97M-V's).", "of_which_eV": {"zero-point": -0.15, "spin–orbit": 0.01}, "dissociation_energy_of_W(NtBu)(NMe2)⁻_into_these_in_ωB97M-V_eV": 5.9}, {"dissociative attachment": "e⁻ + W(NtBu)(NMe2) → W(NMe2) + NtBu⁻", "eV": {"ωB97M-V": 4.83, "PBE0-D3(BJ)": 5.19, "r²SCAN-D4": 5.25, "B2GP-PLYP-D3(BJ)": 5.32}, "agreement": "They agree on its sign, and span 0.49 eV (10% of ωB97M-V's).", "of_which_eV": {"zero-point": -0.16, "spin–orbit": -0.13}, "dissociation_energy_of_W(NtBu)(NMe2)⁻_into_these_in_ωB97M-V_eV": 6.04}, {"ion pair": "e⁻ + W(NtBu)(NMe2) → W(NMe2)⁻ + NtBu⁺ (rearranged) + e⁻", "eV": {"ωB97M-V": 10.7, "PBE0-D3(BJ)": 10.86, "r²SCAN-D4": 10.93, "B2GP-PLYP-D3(BJ)": 11.3}, "agreement": "They agree on its sign, and span 0.60 eV (6% of ωB97M-V's).", "of_which_eV": {"zero-point": -0.15, "spin–orbit": 0.01}}]}, {"parts": [{"species": "W(NtBu)", "name": "(tert-butylimido)tungsten", "spins": {"W(NtBu)": "triplet", "W(NtBu)⁺": "quartet", "W(NtBu)⁻": "quartet"}, "in_ωB97M-V_eV": {"adiabatic ionisation energy": 6.73, "adiabatic electron affinity": 0.58}}, {"species": "NMe2", "name": "dimethylaminyl radical", "spins": {"NMe2": "doublet", "NMe2⁺": "singlet", "NMe2⁻": "singlet"}, "in_ωB97M-V_eV": {"adiabatic ionisation energy, to NMe2⁺ (rearranged)": 5.76, "adiabatic electron affinity": 0.47}, "notes": ["NMe2⁺ has 1 stretched or broken C–H bond (1.97 Å) and 1 new N–H contact at a bonding distance (1.02 Å).", "In the search's def2-SVP, the lowest form with the neutral's bonds is a triplet 3.2 eV higher, which may not be a minimum."]}], "thresholds": [{"bond dissociation energy at 0 K": "W(NtBu)(NMe2) → W(NtBu) + NMe2", "eV": {"ωB97M-V": 3.35, "PBE0-D3(BJ)": 3.56, "r²SCAN-D4": 3.66, "B2GP-PLYP-D3(BJ)": 3.51}, "agreement": "They agree on its sign, and span 0.31 eV (9% of ωB97M-V's).", "of_which_eV": {"zero-point": -0.1, "spin–orbit": 0.0}}, {"dissociative ionisation": "e⁻ + W(NtBu)(NMe2) → W(NtBu)⁺ + NMe2 + 2 e⁻", "eV": {"ωB97M-V": 10.08, "PBE0-D3(BJ)": 9.92, "r²SCAN-D4": 9.88, "B2GP-PLYP-D3(BJ)": 10.12}, "agreement": "They agree on its sign, and span 0.24 eV (2% of ωB97M-V's).", "of_which_eV": {"zero-point": -0.1, "spin–orbit": 0.04}, "dissociation_energy_of_W(NtBu)(NMe2)⁺_into_these_in_ωB97M-V_eV": 3.94}, {"dissociative ionisation": "e⁻ + W(NtBu)(NMe2) → W(NtBu) + NMe2⁺ (rearranged) + 2 e⁻", "eV": {"ωB97M-V": 9.1, "PBE0-D3(BJ)": 9.45, "r²SCAN-D4": 9.65, "B2GP-PLYP-D3(BJ)": 9.24}, "agreement": "They agree on its sign, and span 0.55 eV (6% of ωB97M-V's).", "of_which_eV": {"zero-point": 0.05, "spin–orbit": 0.0}, "dissociation_energy_of_W(NtBu)(NMe2)⁺_into_these_in_ωB97M-V_eV": 2.97}, {"dissociative attachment": "e⁻ + W(NtBu)(NMe2) → W(NtBu)⁻ + NMe2", "eV": {"ωB97M-V": 2.77, "PBE0-D3(BJ)": 2.96, "r²SCAN-D4": 2.94, "B2GP-PLYP-D3(BJ)": 3.06}, "agreement": "They agree on its sign, and span 0.29 eV (10% of ωB97M-V's).", "of_which_eV": {"zero-point": -0.15, "spin–orbit": -0.08}, "dissociation_energy_of_W(NtBu)(NMe2)⁻_into_these_in_ωB97M-V_eV": 3.97}, {"dissociative attachment": "e⁻ + W(NtBu)(NMe2) → W(NtBu) + NMe2⁻", "eV": {"ωB97M-V": 2.88, "PBE0-D3(BJ)": 3.16, "r²SCAN-D4": 3.26, "B2GP-PLYP-D3(BJ)": 3.05}, "agreement": "They agree on its sign, and span 0.38 eV (13% of ωB97M-V's).", "of_which_eV": {"zero-point": -0.18, "spin–orbit": 0.0}, "dissociation_energy_of_W(NtBu)(NMe2)⁻_into_these_in_ωB97M-V_eV": 4.08}, {"ion pair": "e⁻ + W(NtBu)(NMe2) → W(NtBu)⁻ + NMe2⁺ (rearranged) + e⁻", "eV": {"ωB97M-V": 8.52, "PBE0-D3(BJ)": 8.85, "r²SCAN-D4": 8.94, "B2GP-PLYP-D3(BJ)": 8.79}, "agreement": "They agree on its sign, and span 0.42 eV (5% of ωB97M-V's).", "of_which_eV": {"zero-point": 0.0, "spin–orbit": -0.08}}]}], "notes": ["In ωB97M-V the lowest dissociative ionisation here is e⁻ + W(NtBu)(NMe2) → W(NtBu) + NMe2⁺ (rearranged) + 2 e⁻, at 9.10 eV. It's the lowest in the other methods too.", "Of the thresholds given, the lowest whose ion keeps its own bonds is e⁻ + W(NtBu)(NMe2) → W(NtBu)⁺ + NMe2 + 2 e⁻, at 10.08 eV.", "In ωB97M-V the lowest dissociative attachment here is e⁻ + W(NtBu)(NMe2) → W(NtBu)⁻ + NMe2, at 2.77 eV. Another is lower in B2GP-PLYP-D3(BJ)."]}, "structures": [{"species": "W(NtBu)(NMe2)", "spin": "quartet", "⟨S²⟩_in_ωB97M-V": 3.78, "spins_relaxed": ["doublet", "quartet"], "electronic_energies_of_other_low_spins_over_this_one_eV": {"doublet": {"ωB97M-V": 0.07, "PBE0-D3(BJ)": 0.24, "r²SCAN-D4": 0.14, "B2GP-PLYP-D3(BJ)": 0.1, "note": "This is a mixture of spins (⟨S²⟩ is 1.11 in ωB97M-V), so the pure doublet's gap may differ much."}}, "starts_relaxed": {"by the learned potential": 70, "by DFT": 6}, "in_ωB97X-D3(BJ)": {"parts": [{"part": "W", "count": 1, "Hirshfeld_charge_e": 0.35, "Hirshfeld_spin": 2.92}, {"part": "NtBu", "count": 1, "distances_Å": {"W–N": 1.751}, "Hirshfeld_charge_e": -0.25, "Hirshfeld_spin": -0.02}, {"part": "NMe2", "count": 1, "distances_Å": {"W–N": 1.978}, "Hirshfeld_charge_e": -0.09, "Hirshfeld_spin": 0.09}], "angles_degrees": {"N–W–N": [143]}, "zero_point_energy_eV": 5.679, "atoms_Å": "W 0.000 0.000 0.000; C 1.832 3.304 1.295; C 1.912 1.824 1.698; C 1.769 1.682 3.220; C 3.245 1.220 1.233; N 0.821 1.119 1.068; H 2.640 3.884 1.771; H 1.922 3.408 0.203; H 0.865 3.730 1.602; H 0.802 2.090 3.551; H 1.810 0.620 3.510; H 2.576 2.220 3.742; H 3.342 1.306 0.138; H 4.101 1.737 1.698; H 3.295 0.153 1.502; C 1.441 -1.921 -2.078; N 0.294 -1.362 -1.404; C -0.982 -1.910 -1.838; H 1.395 -1.745 -3.170; H 2.364 -1.460 -1.696; H 1.512 -3.014 -1.919; H -1.171 -1.728 -2.913; H -1.816 -1.432 -1.281; H -1.055 -2.998 -1.649"}}, {"species": "W(NtBu)(NMe2)⁺", "spin": "singlet", "⟨S²⟩_in_ωB97M-V": 0.39, "spins_relaxed": ["singlet", "triplet", "quintet"], "electronic_energies_of_other_low_spins_over_this_one_eV": {"triplet": {"ωB97M-V": 0.13, "PBE0-D3(BJ)": -0.01, "r²SCAN-D4": 0.02, "B2GP-PLYP-D3(BJ)": 0.22}}, "starts_relaxed": {"by the learned potential": 60, "by DFT": 7}, "in_ωB97X-D3(BJ)": {"parts": [{"part": "W", "count": 1, "Hirshfeld_charge_e": 0.61, "Hirshfeld_spin": 0.0}, {"part": "NtBu", "count": 1, "distances_Å": {"W–N": 1.683}, "Hirshfeld_charge_e": 0.1, "Hirshfeld_spin": 0.0}, {"part": "NMe2", "count": 1, "distances_Å": {"W–N": 1.842}, "Hirshfeld_charge_e": 0.29, "Hirshfeld_spin": 0.0}], "angles_degrees": {"N–W–N": [104]}, "zero_point_energy_eV": 5.731, "atoms_Å": "W 0.000 0.000 0.000; C 3.685 -0.624 0.943; C 2.831 0.624 1.195; C 2.713 0.921 2.696; C 3.357 1.843 0.429; N 1.484 0.344 0.715; H 4.704 -0.451 1.320; H 3.266 -1.498 1.462; H 3.753 -0.850 -0.132; H 2.070 1.796 2.874; H 2.301 0.056 3.237; H 3.712 1.138 3.103; H 4.365 2.094 0.791; H 3.423 1.639 -0.650; H 2.705 2.715 0.584; C -0.855 -0.595 -2.411; N 0.433 -0.303 -1.765; C 1.611 -0.324 -2.613; H -1.689 -0.554 -1.670; H -1.087 0.153 -3.185; H -0.863 -1.611 -2.836; H 2.493 -0.087 -2.009; H 1.731 -1.323 -3.061; H 1.506 0.421 -3.417"}}, {"species": "W(NtBu)(NMe2)⁻", "spin": "triplet", "⟨S²⟩_in_ωB97M-V": 2.04, "spins_relaxed": ["singlet", "triplet", "quintet"], "electronic_energies_of_other_low_spins_over_this_one_eV": {"singlet": {"ωB97M-V": 0.36, "PBE0-D3(BJ)": 0.26, "r²SCAN-D4": -0.05, "B2GP-PLYP-D3(BJ)": 0.25, "note": "This is a mixture of spins (⟨S²⟩ is 1.00 in ωB97M-V), so the pure singlet's gap may differ much. It's probably about twice as large."}}, "starts_relaxed": {"by the learned potential": 84, "by DFT": 7}, "in_ωB97X-D3(BJ)": {"parts": [{"part": "W", "count": 1, "Hirshfeld_charge_e": -0.1, "Hirshfeld_spin": 2.03}, {"part": "NtBu", "count": 1, "distances_Å": {"W–N": 1.771}, "Hirshfeld_charge_e": -0.53, "Hirshfeld_spin": -0.06}, {"part": "NMe2", "count": 1, "distances_Å": {"W–N": 2.032}, "Hirshfeld_charge_e": -0.37, "Hirshfeld_spin": 0.03}], "angles_degrees": {"N–W–N": [155]}, "zero_point_energy_eV": 5.63, "atoms_Å": "W 0.000 0.000 0.000; C -2.367 0.559 -3.104; C -2.702 0.279 -1.628; C -3.323 1.536 -0.995; C -3.703 -0.887 -1.542; N -1.507 -0.082 -0.927; H -3.268 0.829 -3.687; H -1.902 -0.332 -3.555; H -1.638 1.383 -3.168; H -3.541 1.346 0.068; H -2.603 2.369 -1.044; H -4.256 1.836 -1.507; H -3.254 -1.795 -1.976; H -4.643 -0.660 -2.079; H -3.935 -1.100 -0.486; C 2.493 0.027 1.550; N 1.508 0.930 0.993; C 1.805 2.306 1.270; H 2.230 -1.021 1.314; H 3.512 0.208 1.141; H 2.560 0.106 2.658; H 1.031 2.954 0.829; H 2.788 2.618 0.851; H 1.841 2.518 2.363"}}], "notes_on_the_results": {"doubts": ["ωB97M-V lies 0.36 eV outside the other functionals' range for e⁻ + W(NtBu)(NMe2) → W(NMe2) + NtBu⁻, so the main value is unsure. In smaller compounds of transition metals where it did so, CCSD(T) usually lay towards the others.", "The doublet of W(NtBu)(NMe2) lies too close to its quartet to be sure of its spin.", "The triplet of W(NtBu)(NMe2)⁺ lies too close to its singlet to be sure of its spin.", "In ωB97M-V, W(NtBu)(NMe2)⁺ is a mixture of spins (⟨S²⟩ is 0.39, against 0.00 for a pure singlet), and no energy is corrected for that.", "The methods disagree on the spin of W(NtBu)(NMe2)⁻: the singlet is lower in r²SCAN-D4, by up to 0.05 eV. The relaxed W(NtBu)(NMe2)⁻ is taken as the triplet in every method.", "In the reference determinant of B2GP-PLYP-D3(BJ), W(NtBu) is a mixture of spins (⟨S²⟩ is 2.31, against 2.00 for a pure triplet), which makes B2GP-PLYP-D3(BJ) less sure.", "In ωB97M-V, W(NtBu)(NMe2)⁺ at the neutral's structure is a mixture of spins (⟨S²⟩ is 2.17, against 2.00 for a pure triplet), and no energy is corrected for that."]}, "run_times": ["search over shapes, conformers and spins, with the learned potential OrbMol-v2, 4 runs (10 to 24 atoms): 21 to 131 s each on 4 vCPUs (AMD EPYC).", "ωB97X-D3(BJ) relaxations of a neutral species, with its vibrations, and its single points in four functionals and with spin–orbit coupling, and its ions at that structure, its Hartree–Fock orbitals and its dipole in small fields, in PySCF (24 atoms): 4,529 s on 16 vCPUs (Intel Xeon).", "search over the ions' shapes, conformers and spins, with the learned potential OrbMol-v2, 5 runs (9 to 24 atoms): 29 to 362 s each on 4 vCPUs (AMD EPYC).", "ωB97X-D3(BJ) relaxations of a cation, with its vibrations, and its single points in four functionals and with spin–orbit coupling, in PySCF (24 atoms): 3,179 s on 16 vCPUs (AMD EPYC).", "ωB97X-D3(BJ) relaxations of an anion, with its vibrations, and its single points in four functionals and with spin–orbit coupling, in PySCF (24 atoms): 3,185 s on 16 vCPUs (AMD EPYC).", "ωB97X-D3(BJ) relaxations of a neutral species, with its vibrations, and its single points in four functionals and with spin–orbit coupling, and its ions at that structure, its Hartree–Fock orbitals and its dipole in small fields, in PySCF, 3 runs (9 to 14 atoms): 333 to 1,423 s each on 4 vCPUs (AMD EPYC).", "ωB97X-D3(BJ) relaxations of a cation, with its vibrations, and its single points in four functionals and with spin–orbit coupling, in PySCF, 3 runs (9 to 14 atoms): 185 to 762 s each on 4 vCPUs (AMD EPYC, Intel Xeon).", "ωB97X-D3(BJ) relaxations of an anion, with its vibrations, and its single points in four functionals and with spin–orbit coupling, in PySCF, 3 runs (9 to 14 atoms): 236 to 1,468 s each on 4 vCPUs (AMD EPYC).", "ωB97X-D3(BJ) relaxations of a neutral species, with its vibrations, and its single points in four functionals and with spin–orbit coupling, and its ions at that structure, its Hartree–Fock orbitals and its dipole in small fields, in PySCF (15 atoms): 1,239 s on 8 vCPUs (AMD EPYC).", "ωB97X-D3(BJ) relaxations of a cation, with its vibrations, and its single points in four functionals and with spin–orbit coupling, in PySCF (15 atoms): 850 s on 8 vCPUs (AMD EPYC).", "ωB97X-D3(BJ) relaxations of an anion, with its vibrations, and its single points in four functionals and with spin–orbit coupling, in PySCF (15 atoms): 2,000 s on 8 vCPUs (AMD EPYC)."]}